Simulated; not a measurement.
{"material": "Ti₃Cu₄ on CdS(000-1)", "family": "metallic compounds on III–V and II–VI semiconductors", "design": {"semiconductor": "CdS", "face": "(000-1)", "contact": "Ti3Cu4"}, "name": "Ti₃Cu₄ on CdS(000-1)", "semiconductor": "CdS", "semiconductor_face": "(000-1)", "contact": "Ti3Cu4", "contact_structure": "relaxed from COD 1525233", "contact_space_group": "I4/mmm", "spin": "none, so any magnetic order is left out", "terminating_element": null, "segregated_element": null, "method": "Periodic cells of alternating semiconductor and contact, each with two interfaces and its own orientation of the contact, which takes the strain. The learned potential PET-MAD chose each cell's endings and arrangement. Our DFT code then relaxed all but the semiconductor's middle in r²SCAN (PAW, 480 eV). A barrier joins r²SCAN's Fermi level to the bulk's HSE06 band edges through the electrostatic potential in that middle, with spin–orbit coupling in the valence edge. It is the named face's, and the interface energy is the mean of that face's and the opposite one's. The interface energy is against the bulk semiconductor and the strained contact, whose strain energy is the learned potential's, at the chemical potentials given, which are in the middle of any range that is left free, and against the pure element for any added atoms. That with no reservoir has each cell at the potentials that favour it least, of those that the two crystals allow. A relaxation has settled once its forces are under 0.12 eV/Å and the next step promises under 0.03 eV, or once they are under 0.35 eV/Å and two steps have gained under 0.03 eV.", "check_against_measurements": {"summary": "This method failed its comparison with measurements on such contacts. Against 47 published barriers of cleanly laid contacts on III–V crystals, nearly all pure metals and two on an antimony-covered face, it was 0.30 eV off (root mean square), and 0.19 eV too low on average. The difference between two contacts on one crystal was 0.22 eV off, which is worse than the 0.17 eV of predicting none, though the difference between two semiconductors under one metal did beat that. These compounds, the ordered alloys and interface energies are unchecked. So these values are this method's, and aren't known to be a real contact's.", "properties": {}}, "notes": ["on this polar face the barrier is rough, as the potential's slope in the semiconductor's middle is followed in a straight line to the face", "every interface is clean and at 0 K; the search lets the outer 3 to 4 Å of each crystal mix, which for a reactive metal can take up most or all of the contact, as that may be only 11 Å thick", "the search is short and can miss the lowest arrangement, and the barriers have no image lowering or band bending", "the k-mesh is shifted to leave out the zone's centre, so states at a band's very edge aren't sampled; a negative barrier means that the Fermi level lies in the band, and its size is rough", "VASP supplied the band edges' small steps from the k-mesh to the true extrema, and the spin–orbit shift", "the search could add or remove outer atoms, so the element that meets the contact needn't be the one that usually ends this face", "the comparison with measurements above has no II–VI crystal; in a separate one, electron barriers on ZnS, ZnTe and CdTe were nearly 0.4 eV too low"], "caution": "Some of these results are doubtful; see the notes after them.", "electron_barrier_eV": 0.32, "hole_barrier_eV": 1.84, "hse06_band_gap_eV": 2.16, "interface_energy_J_per_m2": -0.91, "interface_energy_with_no_reservoir_J_per_m2": -0.06, "values_are": "means over the cells", "cells_without_a_result": 0, "barrier_standard_error_eV": 0.14, "barrier_standard_error_is": "from these cells' scatter", "chemical_potentials_against_the_elements_eV": {"Cd": -0.81, "S": -0.81, "Ti": -0.16, "Cu": -0.12}, "cells": [{"contact_face": "(001)", "contact_strains_percent": [4.3, -5.4], "area_angstrom2": 105.4, "formula": "Cd48Cu66S57Ti66", "electron_barrier_eV": 0.19, "hole_barrier_eV": 1.98, "interface_energy_J_per_m2": -0.81, "rough_electron_barrier_at_the_opposite_face_eV": -0.07, "k_mesh": [4, 2, 1], "largest_force_eV_per_angstrom": 0.117, "relaxation_settled": true, "thickest_mixed_layer_angstrom": 0.0, "contact_atoms": 132, "contact_atoms_over_3.6_angstrom_from_the_semiconductors": 95, "structure_from_the_learned_potential": {"lattice_angstrom": [[6.256, 3.612, 0.0], [-10.426, 10.835, 0.0], [-4.091, 3.563, 42.031]], "species": ["Cu", "Cu", "Cu", "Cu", "Cu", "Cu", "Cu", "Cu", "Cu", "Cu", "Cu", "Cu", "Cu", "Cu", "Cu", "Cu", "Cu", "Cu", "Cu", "Cu", "Cu", "Cu", "Ti", "Ti", "Ti", "Ti", "Ti", "Ti", "Ti", "Ti", "Ti", "Ti", "Ti", "S", "S", "S", "S", "S", "S", "S", "S", "S", "Cd", "Cd", "Cd", "Cd", "Cd", "Cd", "Cd", "S", "S", "S", "S", "S", "S", "S", "Cd", "Cd", "Cd", "Cd", "Cd", "Cd", "Cd", "S", "S", "S", "S", "S", "S", "S", "Cd", "Cd", "Cd", "Cd", "Cd", "Cd", "Cd", "S", "S", "S", "S", "S", "S", "S", "Cd", "Cd", "Cd", "Cd", "Cd", "Cd", "Cd", "S", "S", "S", "S", "S", "S", "S", "Cd", "Cd", "Cd", "Cd", "Cd", "Cd", "Cd", "S", "S", "S", "S", "S", "S", "S", "Cd", "Cd", "Cd", "Cd", "Cd", "Cd", "Cd", "S", "S", "S", "S", "S", "S", "S", "Cd", "Cd", "Cd", "Cd", "Cd", "Cd", "S", "S", "S", "S", "S", "S", "Ti", "Ti", "Ti", "Ti", "Ti", "Ti", "Ti", "Ti", "Ti", "Ti", "Ti", "Ti", "Ti", "Ti", "Ti", "Ti", "Ti", "Ti", "Ti", "Ti", "Ti", "Ti", "Cu", "Cu", "Cu", "Cu", "Cu", "Cu", "Cu", "Cu", "Cu", "Cu", "Cu", "Cu", "Cu", "Cu", "Cu", "Cu", "Cu", "Cu", "Cu", "Cu", "Cu", "Cu", "Ti", "Ti", "Ti", "Ti", "Ti", "Ti", "Ti", "Ti", "Ti", "Ti", "Ti", "Cu", "Cu", "Cu", "Cu", "Cu", "Cu", "Cu", "Cu", "Cu", "Cu", "Cu", "Cu", "Cu", "Cu", "Cu", "Cu", "Cu", "Cu", "Cu", "Cu", "Cu", "Cu", "Ti", "Ti", "Ti", "Ti", "Ti", "Ti", "Ti", "Ti", "Ti", "Ti", "Ti", "Ti", "Ti", "Ti", "Ti", "Ti", "Ti", "Ti", "Ti", "Ti", "Ti", "Ti"], "cartesian_positions_angstrom": [[-2.491, 4.506, -15.482], [1.773, 5.569, -15.446], [-5.172, 6.173, -15.43], [-0.732, 7.166, -15.427], [-3.1, 8.779, -15.357], [4.188, 3.85, -15.316], [-0.147, 2.894, -15.345], [-1.268, 11.428, -15.29], [-5.635, 10.442, -15.216], [-3.734, 13.026, -15.218], [-8.157, 12.152, -15.22], [-3.036, 6.594, -14.32], [1.551, 7.694, -14.293], [3.906, 5.985, -14.223], [-5.281, 8.249, -14.146], [-3.445, 10.842, -14.105], [2.011, 3.535, -14.132], [0.047, 0.737, -14.1], [-0.292, 5.059, -14.167], [-7.81, 9.998, -14.074], [-5.952, 12.617, -14.035], [-0.942, 9.276, -14.066], [-2.518, 4.628, -12.833], [-0.778, 7.103, -12.767], [-1.214, 11.338, -12.645], [-0.242, 3.011, -12.65], [-3.09, 8.495, -12.624], [1.754, 5.856, -12.585], [2.216, 1.397, -12.498], [-3.737, 13.015, -12.474], [-4.944, 5.848, -12.509], [-5.565, 10.371, -12.427], [4.063, 4.135, -12.393], [-5.323, 8.075, -11.658], [-7.793, 9.964, -11.608], [-5.976, 12.628, -11.564], [0.062, 0.794, -11.54], [-3.259, 10.719, -11.561], [1.808, 3.662, -11.465], [-2.347, 2.801, -11.297], [-2.67, 6.443, -11.224], [0.764, 7.558, -11.064], [0.02, 0.031, -8.878], [-4.088, 7.191, -8.924], [-2.09, 10.924, -8.859], [-2.148, 3.555, -8.808], [2.053, 3.581, -8.793], [-6.22, 10.811, -9.079], [-0.017, 7.24, -8.641], [-6.197, 8.426, -8.152], [-4.2, 12.068, -8.119], [-8.284, 11.993, -8.112], [-0.052, 4.788, -8.087], [-2.098, 8.518, -8.086], [4.162, 4.741, -8.051], [-4.135, 4.848, -7.999], [-8.341, 12.039, -5.5], [-6.256, 8.427, -5.5], [-4.17, 12.039, -5.5], [-4.17, 4.816, -5.5], [-2.085, 8.427, -5.5], [4.17, 4.816, -5.5], [0.0, 4.816, -5.5], [-6.256, 10.835, -4.666], [-4.17, 7.223, -4.666], [-2.085, 10.835, -4.666], [-2.085, 3.612, -4.666], [0.0, 7.223, -4.666], [0.0, 0.0, -4.666], [2.085, 3.612, -4.666], [-6.256, 10.835, -2.112], [-4.17, 7.223, -2.112], [-2.085, 10.835, -2.112], [-2.085, 3.612, -2.112], [0.0, 7.223, -2.112], [0.0, 0.0, -2.112], [2.085, 3.612, -2.112], [-8.341, 12.039, -1.277], [-6.256, 8.427, -1.277], [-4.17, 12.039, -1.277], [-4.17, 4.816, -1.277], [-2.085, 8.427, -1.277], [4.17, 4.816, -1.277], [0.0, 4.816, -1.277], [-8.341, 12.039, 1.277], [-6.256, 8.427, 1.277], [-4.17, 12.039, 1.277], [-4.17, 4.816, 1.277], [-2.085, 8.427, 1.277], [4.17, 4.816, 1.277], [0.0, 4.816, 1.277], [-6.256, 10.835, 2.112], [-4.17, 7.223, 2.112], [-2.085, 10.835, 2.112], [-2.085, 3.612, 2.112], [0.0, 7.223, 2.112], [0.0, 0.0, 2.112], [2.085, 3.612, 2.112], [-6.256, 10.835, 4.666], [-4.17, 7.223, 4.666], [-2.085, 10.835, 4.666], [-2.085, 3.612, 4.666], [0.0, 7.223, 4.666], [0.0, 0.0, 4.666], [2.085, 3.612, 4.666], [-8.341, 12.039, 5.5], [-6.256, 8.427, 5.5], [-4.17, 12.039, 5.5], [-4.17, 4.816, 5.5], [-2.085, 8.427, 5.5], [4.17, 4.816, 5.5], [0.0, 4.816, 5.5], [-6.145, 8.339, 7.983], [1.925, 1.307, 8.012], [-4.052, 4.718, 8.035], [4.03, 4.883, 8.036], [-0.127, 4.743, 8.04], [-3.982, 12.077, 8.04], [-1.994, 8.473, 8.062], [-6.239, 10.91, 8.38], [-4.058, 7.186, 8.898], [0.036, 7.188, 8.9], [6.15, 3.615, 8.896], [-1.963, 10.862, 9.03], [-2.085, 3.552, 9.073], [1.968, 3.602, 9.074], [-6.677, 10.47, 10.686], [5.42, 4.288, 11.237], [-4.362, 6.491, 11.31], [0.716, 3.158, 11.283], [-7.002, 7.761, 11.302], [0.299, 7.634, 11.338], [-1.732, 4.822, 12.634], [2.556, 5.818, 12.636], [-2.249, 9.008, 12.692], [-7.354, 12.418, 12.696], [-9.257, 9.746, 12.714], [-4.78, 10.687, 12.762], [-7.001, 10.112, 13.463], [-1.446, 2.577, 13.464], [-3.973, 4.436, 13.521], [-0.04, 9.611, 13.563], [-4.488, 8.451, 13.59], [0.421, 5.299, 13.604], [-5.165, 12.91, 13.599], [0.904, 1.136, 13.604], [-2.639, 11.173, 13.644], [-1.972, 6.917, 13.668], [2.842, 3.703, 13.66], [2.599, 5.85, 15.256], [-1.754, 4.764, 15.264], [-9.192, 9.749, 15.274], [-4.837, 10.676, 15.28], [-7.31, 12.346, 15.279], [-2.285, 9.057, 15.3], [-6.687, 8.068, 15.374], [0.176, 7.448, 15.388], [0.671, 3.19, 15.397], [-4.192, 6.446, 15.414], [5.023, 4.184, 15.396], [-2.664, 11.196, 16.725], [-5.112, 12.83, 16.719], [-7.018, 10.241, 16.743], [2.85, 3.678, 16.75], [-1.99, 6.927, 16.766], [0.422, 5.312, 16.771], [-4.48, 8.6, 16.77], [0.991, 1.026, 16.763], [-3.882, 4.31, 16.79], [-1.53, 2.688, 16.796], [-0.143, 9.568, 16.803], [2.573, 5.786, 18.021], [0.673, 3.163, 18.039], [5.048, 4.147, 18.026], [0.178, 7.439, 18.051], [-1.729, 4.817, 18.028], [-2.314, 9.07, 18.017], [-4.202, 6.454, 18.048], [-4.836, 10.722, 18.005], [-6.701, 8.106, 18.016], [-7.276, 12.384, 18.001], [-9.195, 9.719, 17.988], [-3.915, 4.314, 19.433], [0.421, 5.298, 19.436], [-1.497, 2.672, 19.433], [-0.137, 9.576, 19.428], [-2.022, 6.947, 19.422], [-2.632, 11.211, 19.384], [-4.513, 8.594, 19.408], [-5.104, 12.858, 19.397], [-7.009, 10.24, 19.392], [2.862, 3.664, 19.42], [0.968, 1.031, 19.413], [2.591, 5.791, 20.826], [0.687, 3.167, 20.816], [5.042, 4.162, 20.808], [0.16, 7.427, 20.813], [-1.749, 4.81, 20.823], [-2.318, 9.08, 20.783], [-4.2, 6.447, 20.799], [-4.815, 10.73, 20.776], [-6.696, 8.101, 20.775], [-7.281, 12.376, 20.792], [-9.183, 9.736, 20.78], [-3.923, 4.3, 22.087], [0.42, 5.29, 22.093], [-1.493, 2.687, 22.092], [-0.122, 9.554, 22.063], [-2.018, 6.933, 22.073], [-2.62, 11.22, 22.039], [-4.493, 8.582, 22.046], [-5.112, 12.878, 22.06], [-7.005, 10.244, 22.043], [2.86, 3.676, 22.085], [0.961, 1.052, 22.069], [2.591, 5.79, 23.575], [0.684, 3.179, 23.562], [5.042, 4.184, 23.541], [0.147, 7.404, 23.538], [-1.763, 4.8, 23.567], [-2.315, 9.07, 23.473], [-4.203, 6.428, 23.504], [-4.806, 10.729, 23.455], [-6.678, 8.091, 23.452], [-7.284, 12.385, 23.504], [-9.184, 9.758, 23.479], [-3.958, 4.3, 25.292], [0.402, 5.282, 25.318], [-1.488, 2.696, 25.316], [-0.143, 9.56, 25.163], [-2.058, 6.952, 25.24], [-2.611, 11.233, 25.136], [-4.492, 8.598, 25.161], [-5.1, 12.86, 25.19], [-6.987, 10.22, 25.136], [2.88, 3.66, 25.277], [0.992, 1.058, 25.258]]}, "structure_relaxed_in_r2scan": {"lattice_angstrom": [[6.256, 3.612, 0.0], [-10.426, 10.835, 0.0], [-4.075, 3.544, 42.046]], "species": ["Cu", "Cu", "Cu", "Cu", "Cu", "Cu", "Cu", "Cu", "Cu", "Cu", "Cu", "Cu", "Cu", "Cu", "Cu", "Cu", "Cu", "Cu", "Cu", "Cu", "Cu", "Cu", "Ti", "Ti", "Ti", "Ti", "Ti", "Ti", "Ti", "Ti", "Ti", "Ti", "Ti", "S", "S", "S", "S", "S", "S", "S", "S", "S", "Cd", "Cd", "Cd", "Cd", "Cd", "Cd", "Cd", "S", "S", "S", "S", "S", "S", "S", "Cd", "Cd", "Cd", "Cd", "Cd", "Cd", "Cd", "S", "S", "S", "S", "S", "S", "S", "Cd", "Cd", "Cd", "Cd", "Cd", "Cd", "Cd", "S", "S", "S", "S", "S", "S", "S", "Cd", "Cd", "Cd", "Cd", "Cd", "Cd", "Cd", "S", "S", "S", "S", "S", "S", "S", "Cd", "Cd", "Cd", "Cd", "Cd", "Cd", "Cd", "S", "S", "S", "S", "S", "S", "S", "Cd", "Cd", "Cd", "Cd", "Cd", "Cd", "Cd", "S", "S", "S", "S", "S", "S", "S", "Cd", "Cd", "Cd", "Cd", "Cd", "Cd", "S", "S", "S", "S", "S", "S", "Ti", "Ti", "Ti", "Ti", "Ti", "Ti", "Ti", "Ti", "Ti", "Ti", "Ti", "Ti", "Ti", "Ti", "Ti", "Ti", "Ti", "Ti", "Ti", "Ti", "Ti", "Ti", "Cu", "Cu", "Cu", "Cu", "Cu", "Cu", "Cu", "Cu", "Cu", "Cu", "Cu", "Cu", "Cu", "Cu", "Cu", "Cu", "Cu", "Cu", "Cu", "Cu", "Cu", "Cu", "Ti", "Ti", "Ti", "Ti", "Ti", "Ti", "Ti", "Ti", "Ti", "Ti", "Ti", "Cu", "Cu", "Cu", "Cu", "Cu", "Cu", "Cu", "Cu", "Cu", "Cu", "Cu", "Cu", "Cu", "Cu", "Cu", "Cu", "Cu", "Cu", "Cu", "Cu", "Cu", "Cu", "Ti", "Ti", "Ti", "Ti", "Ti", "Ti", "Ti", "Ti", "Ti", "Ti", "Ti", "Ti", "Ti", "Ti", "Ti", "Ti", "Ti", "Ti", "Ti", "Ti", "Ti", "Ti"], "cartesian_positions_angstrom": [[-2.511, 4.544, -15.495], [1.748, 5.578, -15.436], [-5.198, 6.195, -15.419], [-0.745, 7.169, -15.445], [-3.146, 8.815, -15.37], [4.19, 3.859, -15.27], [-0.157, 2.902, -15.36], [-1.297, 11.447, -15.307], [-5.642, 10.465, -15.198], [-3.746, 13.042, -15.204], [-8.155, 12.148, -15.215], [-3.073, 6.632, -14.329], [1.537, 7.722, -14.301], [3.888, 6.023, -14.239], [-5.327, 8.266, -14.134], [-3.466, 10.859, -14.087], [2.0, 3.54, -14.125], [0.051, 0.745, -14.088], [-0.29, 5.052, -14.154], [-7.807, 10.008, -14.059], [-5.964, 12.618, -14.004], [-0.997, 9.294, -14.086], [-2.553, 4.679, -12.882], [-0.83, 7.124, -12.825], [-1.222, 11.352, -12.652], [-0.279, 2.969, -12.695], [-3.171, 8.512, -12.656], [1.77, 5.898, -12.618], [2.22, 1.369, -12.495], [-3.738, 13.009, -12.461], [-4.991, 5.854, -12.511], [-5.55, 10.367, -12.259], [4.068, 4.159, -12.384], [-5.368, 8.039, -11.604], [-7.816, 9.959, -11.61], [-5.986, 12.659, -11.582], [0.064, 0.784, -11.494], [-3.222, 10.701, -11.512], [1.778, 3.676, -11.53], [-2.356, 2.847, -11.301], [-2.67, 6.479, -11.194], [0.716, 7.557, -11.084], [0.071, 0.037, -8.859], [-4.094, 7.139, -8.936], [-2.092, 10.923, -8.81], [-2.146, 3.539, -8.837], [2.079, 3.529, -8.821], [-6.093, 10.704, -9.28], [-0.048, 7.205, -8.699], [-6.187, 8.371, -8.082], [-4.192, 12.073, -8.069], [-8.198, 11.954, -8.103], [-0.028, 4.749, -8.075], [-2.109, 8.495, -8.054], [4.173, 4.724, -8.028], [-4.15, 4.795, -7.976], [-8.341, 12.039, -5.5], [-6.256, 8.427, -5.5], [-4.17, 12.039, -5.5], [-4.17, 4.816, -5.5], [-2.085, 8.427, -5.5], [4.17, 4.816, -5.5], [0.0, 4.816, -5.5], [-6.256, 10.835, -4.666], [-4.17, 7.223, -4.666], [-2.085, 10.835, -4.666], [-2.085, 3.612, -4.666], [0.0, 7.223, -4.666], [0.0, 0.0, -4.666], [2.085, 3.612, -4.666], [-6.256, 10.835, -2.112], [-4.17, 7.223, -2.112], [-2.085, 10.835, -2.112], [-2.085, 3.612, -2.112], [0.0, 7.223, -2.112], [0.0, 0.0, -2.112], [2.085, 3.612, -2.112], [-8.341, 12.039, -1.277], [-6.256, 8.427, -1.277], [-4.17, 12.039, -1.277], [-4.17, 4.816, -1.277], [-2.085, 8.427, -1.277], [4.17, 4.816, -1.277], [0.0, 4.816, -1.277], [-8.341, 12.039, 1.277], [-6.256, 8.427, 1.277], [-4.17, 12.039, 1.277], [-4.17, 4.816, 1.277], [-2.085, 8.427, 1.277], [4.17, 4.816, 1.277], [0.0, 4.816, 1.277], [-6.256, 10.835, 2.112], [-4.17, 7.223, 2.112], [-2.085, 10.835, 2.112], [-2.085, 3.612, 2.112], [0.0, 7.223, 2.112], [0.0, 0.0, 2.112], [2.085, 3.612, 2.112], [-6.256, 10.835, 4.666], [-4.17, 7.223, 4.666], [-2.085, 10.835, 4.666], [-2.085, 3.612, 4.666], [0.0, 7.223, 4.666], [0.0, 0.0, 4.666], [2.085, 3.612, 4.666], [-8.341, 12.039, 5.5], [-6.256, 8.427, 5.5], [-4.17, 12.039, 5.5], [-4.17, 4.816, 5.5], [-2.085, 8.427, 5.5], [4.17, 4.816, 5.5], [0.0, 4.816, 5.5], [-6.161, 8.337, 8.015], [1.91, 1.314, 8.032], [-4.071, 4.712, 8.059], [4.046, 4.866, 8.06], [-0.13, 4.728, 8.066], [-3.959, 12.065, 8.071], [-1.999, 8.474, 8.091], [-6.234, 10.927, 8.304], [-4.057, 7.165, 8.886], [0.029, 7.16, 8.914], [6.15, 3.601, 8.919], [-1.96, 10.85, 9.059], [-2.098, 3.542, 9.08], [1.97, 3.605, 9.097], [-6.744, 10.493, 10.627], [5.407, 4.298, 11.288], [-4.401, 6.458, 11.335], [0.716, 3.122, 11.349], [-6.9, 7.868, 11.391], [0.318, 7.604, 11.4], [-1.712, 4.852, 12.597], [2.553, 5.797, 12.604], [-2.229, 9.022, 12.67], [-7.336, 12.46, 12.639], [-9.263, 9.743, 12.708], [-4.783, 10.672, 12.7], [-7.001, 10.109, 13.418], [-1.431, 2.589, 13.457], [-3.949, 4.434, 13.517], [-0.017, 9.612, 13.519], [-4.495, 8.452, 13.582], [0.428, 5.294, 13.638], [-5.158, 12.898, 13.629], [0.915, 1.147, 13.601], [-2.644, 11.178, 13.676], [-2.002, 6.924, 13.682], [2.875, 3.711, 13.695], [2.61, 5.861, 15.258], [-1.753, 4.765, 15.266], [-9.185, 9.755, 15.298], [-4.827, 10.694, 15.297], [-7.304, 12.325, 15.278], [-2.288, 9.06, 15.298], [-6.686, 8.081, 15.345], [0.161, 7.451, 15.384], [0.683, 3.2, 15.407], [-4.207, 6.444, 15.397], [5.03, 4.189, 15.403], [-2.642, 11.199, 16.717], [-5.117, 12.834, 16.718], [-7.001, 10.231, 16.736], [2.863, 3.674, 16.734], [-2.009, 6.925, 16.746], [0.425, 5.324, 16.759], [-4.488, 8.595, 16.75], [0.982, 1.041, 16.761], [-3.902, 4.32, 16.784], [-1.509, 2.685, 16.795], [-0.142, 9.575, 16.785], [2.581, 5.784, 18.0], [0.688, 3.174, 18.036], [5.052, 4.141, 18.027], [0.161, 7.447, 18.041], [-1.73, 4.821, 18.008], [-2.314, 9.068, 17.996], [-4.21, 6.46, 18.037], [-4.815, 10.72, 17.994], [-6.689, 8.102, 18.009], [-7.278, 12.379, 17.985], [-9.195, 9.723, 17.98], [-3.914, 4.315, 19.426], [0.423, 5.304, 19.426], [-1.492, 2.676, 19.43], [-0.139, 9.577, 19.428], [-2.025, 6.947, 19.415], [-2.622, 11.208, 19.389], [-4.505, 8.594, 19.405], [-5.1, 12.849, 19.4], [-7.003, 10.238, 19.392], [2.868, 3.664, 19.414], [0.975, 1.032, 19.412], [2.59, 5.793, 20.824], [0.691, 3.168, 20.819], [5.049, 4.159, 20.812], [0.156, 7.434, 20.818], [-1.75, 4.812, 20.823], [-2.32, 9.077, 20.794], [-4.209, 6.447, 20.806], [-4.81, 10.723, 20.786], [-6.689, 8.104, 20.786], [-7.276, 12.376, 20.797], [-9.18, 9.73, 20.789], [-3.924, 4.307, 22.086], [0.418, 5.291, 22.086], [-1.492, 2.685, 22.091], [-0.131, 9.558, 22.069], [-2.026, 6.932, 22.073], [-2.614, 11.215, 22.048], [-4.495, 8.577, 22.054], [-5.108, 12.871, 22.063], [-7.001, 10.242, 22.048], [2.867, 3.677, 22.082], [0.966, 1.049, 22.068], [2.592, 5.794, 23.568], [0.685, 3.181, 23.561], [5.048, 4.183, 23.547], [0.149, 7.4, 23.541], [-1.756, 4.805, 23.571], [-2.317, 9.062, 23.492], [-4.204, 6.428, 23.522], [-4.801, 10.727, 23.476], [-6.677, 8.092, 23.471], [-7.285, 12.39, 23.51], [-9.185, 9.762, 23.491], [-3.953, 4.293, 25.271], [0.413, 5.287, 25.311], [-1.485, 2.697, 25.295], [-0.143, 9.551, 25.169], [-2.041, 6.946, 25.242], [-2.606, 11.232, 25.143], [-4.491, 8.587, 25.165], [-5.105, 12.861, 25.19], [-6.99, 10.228, 25.141], [2.88, 3.668, 25.256], [0.987, 1.058, 25.249]]}}, {"contact_face": "(001)", "contact_strains_percent": [-1.7, -5.4], "area_angstrom2": 90.4, "formula": "Cd42Cu60S52Ti60", "electron_barrier_eV": 0.46, "hole_barrier_eV": 1.7, "interface_energy_J_per_m2": -1.01, "rough_electron_barrier_at_the_opposite_face_eV": -0.12, "k_mesh": [4, 4, 1], "largest_force_eV_per_angstrom": 0.054, "relaxation_settled": true, "thickest_mixed_layer_angstrom": 1.9, "contact_atoms": 120, "contact_atoms_over_3.6_angstrom_from_the_semiconductors": 80, "structure_from_the_learned_potential": {"lattice_angstrom": [[-4.17, 7.223, 0.0], [-8.341, -7.223, 0.0], [-3.159, -4.9, 43.886]], "species": ["Cu", "Cu", "Cu", "Cu", "Cu", "Cu", "Cu", "Cu", "Cu", "Cu", "Cu", "Cu", "Cu", "Cu", "Cu", "Cu", "Cu", "Cu", "Cu", "Cu", "Ti", "Ti", "Ti", "Ti", "Ti", "Ti", "Ti", "Ti", "Ti", "Ti", "S", "S", "S", "S", "S", "S", "S", "S", "Cd", "Cd", "Cd", "Cd", "Cd", "Cd", "S", "S", "S", "S", "S", "S", "Cd", "Cd", "Cd", "Cd", "Cd", "Cd", "S", "S", "S", "S", "S", "S", "Cd", "Cd", "Cd", "Cd", "Cd", "Cd", "S", "S", "S", "S", "S", "S", "Cd", "Cd", "Cd", "Cd", "Cd", "Cd", "S", "S", "S", "S", "S", "S", "Cd", "Cd", "Cd", "Cd", "Cd", "Cd", "S", "S", "S", "S", "S", "S", "Cd", "Cd", "Cd", "Cd", "Cd", "Cd", "S", "S", "S", "S", "S", "S", "Cd", "Cd", "Cd", "Cd", "Cd", "S", "S", "S", "S", "Ti", "Cd", "Ti", "Ti", "Ti", "Ti", "Ti", "S", "Ti", "Ti", "Ti", "Ti", "S", "S", "S", "Ti", "Ti", "Ti", "Ti", "Ti", "Ti", "Ti", "Ti", "Ti", "Ti", "Cu", "Cu", "Cu", "Cu", "Cu", "Cu", "Cu", "Cu", "Cu", "Cu", "Cu", "Cu", "Cu", "Cu", "Cu", "Cu", "Cu", "Cu", "Cu", "Cu", "Ti", "Ti", "Ti", "Ti", "Ti", "Ti", "Ti", "Ti", "Ti", "Ti", "Cu", "Cu", "Cu", "Cu", "Cu", "Cu", "Cu", "Cu", "Cu", "Cu", "Cu", "Cu", "Cu", "Cu", "Cu", "Cu", "Cu", "Cu", "Cu", "Cu", "Ti", "Ti", "Ti", "Ti", "Ti", "Ti", "Ti", "Ti", "Ti", "Ti", "Ti", "Ti", "Ti", "Ti", "Ti", "Ti", "Ti", "Ti", "Ti", "Ti"], "cartesian_positions_angstrom": [[-2.2, -1.433, -15.684], [-5.938, -3.572, -15.724], [-8.108, -0.047, -15.695], [-1.211, 1.454, -15.734], [-8.742, -2.832, -15.634], [-7.218, 2.867, -15.709], [-4.921, -0.628, -15.632], [-4.252, 2.157, -15.61], [-3.48, 4.989, -15.638], [-10.934, 0.637, -15.657], [-9.142, 1.882, -14.492], [-7.76, -4.728, -14.416], [-2.251, 3.186, -14.446], [-5.422, 3.987, -14.423], [-6.173, 1.075, -14.408], [-6.806, -1.754, -14.425], [-2.954, 0.437, -14.362], [-4.055, -2.544, -14.388], [-4.529, 6.863, -14.378], [-10.026, -1.201, -14.279], [-8.193, 0.088, -13.092], [-4.978, -0.502, -12.86], [-7.137, 2.769, -12.838], [-3.56, 4.966, -12.803], [-4.115, 2.255, -12.835], [-8.805, -3.052, -12.798], [-11.013, 0.755, -12.723], [-5.91, -3.823, -12.611], [-2.052, -1.414, -12.513], [-1.231, 1.453, -12.415], [-4.072, -2.526, -11.968], [-7.007, -1.595, -11.944], [-3.368, 0.436, -11.344], [-2.28, 3.518, -11.393], [-5.443, 3.64, -11.368], [-8.792, 1.483, -11.313], [-4.253, 6.744, -11.292], [-7.671, -4.623, -11.221], [-6.408, -3.642, -8.944], [-4.076, -0.032, -8.847], [-8.353, 0.169, -8.913], [-6.233, 3.586, -8.856], [-10.407, -3.586, -8.809], [-4.158, 7.183, -8.733], [-4.224, -2.477, -8.194], [-8.366, -2.259, -8.128], [-6.187, 1.169, -8.112], [-2.032, 1.232, -8.029], [-10.456, 1.226, -8.027], [-4.167, 4.779, -8.008], [-10.426, 1.204, -5.5], [-4.17, -2.408, -5.5], [-8.341, -2.408, -5.5], [-6.256, 1.204, -5.5], [-4.17, 4.816, -5.5], [-2.085, 1.204, -5.5], [-8.341, 0.0, -4.666], [-6.256, 3.612, -4.666], [-6.256, -3.612, -4.666], [-4.17, 0.0, -4.666], [-2.085, 3.612, -4.666], [0.0, 0.0, -4.666], [-8.341, 0.0, -2.112], [-6.256, 3.612, -2.112], [-6.256, -3.612, -2.112], [-4.17, 0.0, -2.112], [-2.085, 3.612, -2.112], [0.0, 0.0, -2.112], [-10.426, 1.204, -1.277], [-4.17, -2.408, -1.277], [-8.341, -2.408, -1.277], [-6.256, 1.204, -1.277], [-4.17, 4.816, -1.277], [-2.085, 1.204, -1.277], [-10.426, 1.204, 1.277], [-4.17, -2.408, 1.277], [-8.341, -2.408, 1.277], [-6.256, 1.204, 1.277], [-4.17, 4.816, 1.277], [-2.085, 1.204, 1.277], [-8.341, 0.0, 2.112], [-6.256, 3.612, 2.112], [-6.256, -3.612, 2.112], [-4.17, 0.0, 2.112], [-2.085, 3.612, 2.112], [0.0, 0.0, 2.112], [-8.341, 0.0, 4.666], [-6.256, 3.612, 4.666], [-6.256, -3.612, 4.666], [-4.17, 0.0, 4.666], [-2.085, 3.612, 4.666], [0.0, 0.0, 4.666], [-10.426, 1.204, 5.5], [-4.17, -2.408, 5.5], [-8.341, -2.408, 5.5], [-6.256, 1.204, 5.5], [-4.17, 4.816, 5.5], [-2.085, 1.204, 5.5], [-10.353, 1.307, 8.018], [-4.186, 4.791, 8.019], [-6.207, 1.077, 8.039], [-4.246, -2.262, 8.042], [-2.273, 1.07, 8.052], [-8.31, -2.302, 8.064], [-6.326, 3.585, 8.671], [-12.492, 0.018, 8.687], [-2.054, 3.569, 8.708], [-6.265, -3.563, 9.036], [-4.234, -0.013, 9.089], [-8.38, 0.058, 9.082], [-11.482, -0.441, 10.873], [-6.81, 3.022, 11.006], [-10.296, -3.252, 11.12], [-5.709, -3.846, 11.495], [-8.785, 0.36, 11.706], [-3.28, 1.741, 12.13], [-8.177, -5.077, 12.328], [-4.999, 5.295, 12.465], [-4.03, -1.737, 12.694], [-4.921, 3.039, 13.26], [-8.207, -2.479, 13.107], [-11.04, -1.736, 13.392], [-0.341, 0.189, 13.51], [-7.943, 2.878, 13.635], [-1.768, 2.632, 13.898], [-3.96, 0.405, 13.946], [-6.285, 1.118, 14.136], [-6.535, -4.76, 14.271], [-2.398, -1.96, 14.429], [-5.652, -1.888, 14.408], [-8.483, -0.241, 14.528], [-10.954, 0.066, 14.96], [-3.6, 3.954, 15.014], [-1.94, 0.41, 15.172], [-5.772, 2.933, 15.92], [-7.595, -2.811, 16.111], [-10.247, -2.017, 16.257], [-4.533, 5.992, 16.237], [-4.478, -3.466, 16.247], [-8.371, -5.644, 16.279], [-6.504, 0.125, 16.332], [-2.982, 2.17, 16.424], [-3.744, -0.712, 16.481], [-9.366, 1.125, 16.498], [-6.504, 4.805, 17.712], [-5.791, -1.834, 17.802], [-8.46, -0.893, 17.77], [-7.348, 2.059, 17.835], [-6.486, -4.455, 17.856], [-9.439, -3.895, 17.831], [-4.8, 1.229, 17.904], [-3.849, 4.067, 17.906], [-11.182, -0.073, 17.948], [-1.825, 0.374, 17.979], [-10.319, -2.017, 19.107], [-6.63, 0.096, 19.15], [-9.313, 1.032, 19.138], [-8.316, -5.623, 19.134], [-2.881, 2.227, 19.193], [-5.63, 3.069, 19.219], [-4.387, -3.429, 19.031], [-7.646, -2.759, 19.126], [-4.716, 5.953, 19.136], [-3.795, -0.721, 19.089], [-8.501, -0.915, 20.598], [-4.725, 1.144, 20.634], [-7.542, 2.015, 20.64], [-6.359, -4.49, 20.575], [-9.353, -3.871, 20.656], [-3.807, 4.132, 20.65], [-6.723, 4.882, 20.568], [-5.603, -1.743, 20.596], [-11.303, -0.128, 20.631], [-1.789, 0.447, 20.643], [-10.321, -1.994, 22.095], [-6.63, 0.097, 22.067], [-9.424, 0.948, 22.074], [-8.22, -5.604, 22.105], [-2.905, 2.247, 22.097], [-5.666, 3.064, 22.084], [-4.405, -3.428, 22.087], [-7.52, -2.754, 22.093], [-4.804, 5.945, 22.098], [-3.701, -0.639, 22.092], [-8.492, -0.914, 23.4], [-4.765, 1.178, 23.383], [-7.553, 1.963, 23.39], [-6.32, -4.49, 23.359], [-9.381, -3.853, 23.398], [-3.818, 4.123, 23.42], [-6.695, 4.872, 23.381], [-5.583, -1.694, 23.371], [-11.301, -0.169, 23.394], [-1.768, 0.499, 23.374], [-10.331, -2.013, 24.931], [-6.591, 0.116, 24.902], [-9.48, 0.899, 24.908], [-8.22, -5.606, 24.897], [-2.844, 2.28, 24.916], [-5.724, 3.026, 24.897], [-4.452, -3.446, 24.889], [-7.432, -2.745, 24.889], [-4.874, 5.955, 24.909], [-3.65, -0.582, 24.893], [-8.461, -0.952, 26.678], [-4.728, 1.188, 26.683], [-7.605, 1.933, 26.673], [-6.33, -4.496, 26.667], [-9.293, -3.834, 26.689], [-3.885, 4.104, 26.657], [-6.75, 4.856, 26.662], [-5.525, -1.659, 26.682], [-11.364, -0.186, 26.708], [-1.747, 0.549, 26.693]]}, "structure_relaxed_in_r2scan": {"lattice_angstrom": [[-4.17, 7.223, 0.0], [-8.341, -7.223, 0.0], [-3.16, -4.908, 43.902]], "species": ["Cu", "Cu", "Cu", "Cu", "Cu", "Cu", "Cu", "Cu", "Cu", "Cu", "Cu", "Cu", "Cu", "Cu", "Cu", "Cu", "Cu", "Cu", "Cu", "Cu", "Ti", "Ti", "Ti", "Ti", "Ti", "Ti", "Ti", "Ti", "Ti", "Ti", "S", "S", "S", "S", "S", "S", "S", "S", "Cd", "Cd", "Cd", "Cd", "Cd", "Cd", "S", "S", "S", "S", "S", "S", "Cd", "Cd", "Cd", "Cd", "Cd", "Cd", "S", "S", "S", "S", "S", "S", "Cd", "Cd", "Cd", "Cd", "Cd", "Cd", "S", "S", "S", "S", "S", "S", "Cd", "Cd", "Cd", "Cd", "Cd", "Cd", "S", "S", "S", "S", "S", "S", "Cd", "Cd", "Cd", "Cd", "Cd", "Cd", "S", "S", "S", "S", "S", "S", "Cd", "Cd", "Cd", "Cd", "Cd", "Cd", "S", "S", "S", "S", "S", "S", "Cd", "Cd", "Cd", "Cd", "Cd", "S", "S", "S", "S", "Ti", "Cd", "Ti", "Ti", "Ti", "Ti", "Ti", "S", "Ti", "Ti", "Ti", "Ti", "S", "S", "S", "Ti", "Ti", "Ti", "Ti", "Ti", "Ti", "Ti", "Ti", "Ti", "Ti", "Cu", "Cu", "Cu", "Cu", "Cu", "Cu", "Cu", "Cu", "Cu", "Cu", "Cu", "Cu", "Cu", "Cu", "Cu", "Cu", "Cu", "Cu", "Cu", "Cu", "Ti", "Ti", "Ti", "Ti", "Ti", "Ti", "Ti", "Ti", "Ti", "Ti", "Cu", "Cu", "Cu", "Cu", "Cu", "Cu", "Cu", "Cu", "Cu", "Cu", "Cu", "Cu", "Cu", "Cu", "Cu", "Cu", "Cu", "Cu", "Cu", "Cu", "Ti", "Ti", "Ti", "Ti", "Ti", "Ti", "Ti", "Ti", "Ti", "Ti", "Ti", "Ti", "Ti", "Ti", "Ti", "Ti", "Ti", "Ti", "Ti", "Ti"], "cartesian_positions_angstrom": [[-2.226, -1.447, -15.648], [-5.989, -3.608, -15.679], [-8.018, -0.013, -15.702], [-1.267, 1.448, -15.766], [-8.755, -2.862, -15.644], [-7.181, 2.881, -15.673], [-4.979, -0.662, -15.647], [-4.23, 2.178, -15.636], [-3.426, 5.03, -15.644], [-10.944, 0.657, -15.656], [-9.124, 1.87, -14.484], [-7.847, -4.776, -14.399], [-2.241, 3.171, -14.443], [-5.353, 4.018, -14.428], [-6.103, 1.1, -14.403], [-6.828, -1.789, -14.396], [-3.001, 0.435, -14.367], [-4.089, -2.549, -14.385], [-4.571, 6.903, -14.375], [-9.926, -1.144, -14.349], [-8.149, 0.095, -13.101], [-4.972, -0.518, -12.886], [-7.137, 2.762, -12.882], [-3.445, 5.046, -12.912], [-4.131, 2.312, -12.852], [-8.791, -3.021, -12.821], [-10.986, 0.748, -12.776], [-5.89, -3.886, -12.583], [-2.011, -1.532, -12.486], [-1.257, 1.455, -12.426], [-4.075, -2.536, -12.007], [-6.995, -1.602, -11.958], [-3.367, 0.426, -11.383], [-2.301, 3.54, -11.433], [-5.502, 3.548, -11.283], [-8.838, 1.414, -11.285], [-4.25, 6.731, -11.318], [-7.704, -4.625, -11.244], [-6.424, -3.623, -8.992], [-4.096, -0.032, -8.883], [-8.394, 0.176, -8.957], [-6.267, 3.572, -8.822], [-10.431, -3.58, -8.853], [-4.183, 7.195, -8.771], [-4.243, -2.467, -8.148], [-8.39, -2.252, -8.12], [-6.212, 1.145, -8.087], [-2.065, 1.239, -8.021], [-10.492, 1.248, -8.009], [-4.186, 4.789, -7.998], [-10.426, 1.204, -5.5], [-4.17, -2.408, -5.5], [-8.341, -2.408, -5.5], [-6.256, 1.204, -5.5], [-4.17, 4.816, -5.5], [-2.085, 1.204, -5.5], [-8.341, 0.0, -4.666], [-6.256, 3.612, -4.666], [-6.256, -3.612, -4.666], [-4.17, 0.0, -4.666], [-2.085, 3.612, -4.666], [0.0, 0.0, -4.666], [-8.341, 0.0, -2.112], [-6.256, 3.612, -2.112], [-6.256, -3.612, -2.112], [-4.17, 0.0, -2.112], [-2.085, 3.612, -2.112], [0.0, 0.0, -2.112], [-10.426, 1.204, -1.277], [-4.17, -2.408, -1.277], [-8.341, -2.408, -1.277], [-6.256, 1.204, -1.277], [-4.17, 4.816, -1.277], [-2.085, 1.204, -1.277], [-10.426, 1.204, 1.277], [-4.17, -2.408, 1.277], [-8.341, -2.408, 1.277], [-6.256, 1.204, 1.277], [-4.17, 4.816, 1.277], [-2.085, 1.204, 1.277], [-8.341, 0.0, 2.112], [-6.256, 3.612, 2.112], [-6.256, -3.612, 2.112], [-4.17, 0.0, 2.112], [-2.085, 3.612, 2.112], [0.0, 0.0, 2.112], [-8.341, 0.0, 4.666], [-6.256, 3.612, 4.666], [-6.256, -3.612, 4.666], [-4.17, 0.0, 4.666], [-2.085, 3.612, 4.666], [0.0, 0.0, 4.666], [-10.426, 1.204, 5.5], [-4.17, -2.408, 5.5], [-8.341, -2.408, 5.5], [-6.256, 1.204, 5.5], [-4.17, 4.816, 5.5], [-2.085, 1.204, 5.5], [-10.338, 1.314, 8.03], [-4.164, 4.796, 8.028], [-6.213, 1.096, 8.058], [-4.217, -2.277, 8.051], [-2.243, 1.09, 8.073], [-8.291, -2.278, 8.082], [-6.298, 3.594, 8.69], [-12.475, 0.027, 8.684], [-2.03, 3.58, 8.708], [-6.25, -3.549, 9.033], [-4.222, -0.012, 9.066], [-8.373, 0.074, 9.116], [-11.469, -0.476, 10.886], [-6.834, 3.057, 11.052], [-10.32, -3.257, 11.147], [-5.726, -3.79, 11.53], [-8.83, 0.394, 11.808], [-3.356, 1.737, 12.112], [-8.235, -5.104, 12.285], [-5.006, 5.281, 12.489], [-4.024, -1.708, 12.702], [-4.952, 3.039, 13.293], [-8.181, -2.492, 13.168], [-10.982, -1.734, 13.417], [-0.336, 0.172, 13.467], [-7.959, 2.902, 13.672], [-1.783, 2.618, 13.885], [-3.976, 0.41, 13.973], [-6.32, 1.129, 14.158], [-6.579, -4.81, 14.185], [-2.407, -1.983, 14.464], [-5.604, -1.954, 14.428], [-8.547, -0.248, 14.604], [-10.996, 0.071, 14.996], [-3.59, 3.942, 15.056], [-1.951, 0.403, 15.164], [-5.741, 2.899, 15.964], [-7.571, -2.841, 16.114], [-10.22, -1.999, 16.274], [-4.569, 6.016, 16.263], [-4.461, -3.492, 16.255], [-8.401, -5.615, 16.265], [-6.5, 0.127, 16.307], [-2.961, 2.16, 16.439], [-3.735, -0.703, 16.501], [-9.444, 1.163, 16.502], [-6.521, 4.789, 17.714], [-5.752, -1.818, 17.806], [-8.453, -0.859, 17.76], [-7.384, 2.017, 17.859], [-6.486, -4.447, 17.915], [-9.445, -3.875, 17.865], [-4.79, 1.192, 17.92], [-3.789, 4.1, 17.917], [-11.255, -0.099, 17.961], [-1.8, 0.407, 17.995], [-10.292, -1.979, 19.129], [-6.622, 0.086, 19.155], [-9.364, 1.001, 19.154], [-8.309, -5.616, 19.137], [-2.884, 2.227, 19.197], [-5.599, 3.07, 19.165], [-4.39, -3.435, 19.036], [-7.637, -2.719, 19.114], [-4.774, 5.923, 19.136], [-3.744, -0.719, 19.114], [-8.488, -0.904, 20.624], [-4.721, 1.157, 20.649], [-7.538, 2.02, 20.636], [-6.381, -4.491, 20.61], [-9.328, -3.857, 20.671], [-3.808, 4.128, 20.665], [-6.724, 4.842, 20.601], [-5.602, -1.755, 20.599], [-11.325, -0.131, 20.655], [-1.792, 0.437, 20.651], [-10.319, -1.998, 22.114], [-6.598, 0.113, 22.076], [-9.432, 0.947, 22.088], [-8.265, -5.624, 22.128], [-2.858, 2.263, 22.102], [-5.661, 3.044, 22.107], [-4.446, -3.453, 22.109], [-7.494, -2.736, 22.114], [-4.828, 5.93, 22.122], [-3.702, -0.647, 22.094], [-8.472, -0.909, 23.393], [-4.711, 1.19, 23.387], [-7.56, 1.956, 23.384], [-6.369, -4.518, 23.371], [-9.337, -3.838, 23.406], [-3.823, 4.11, 23.413], [-6.726, 4.843, 23.38], [-5.571, -1.682, 23.376], [-11.321, -0.178, 23.39], [-1.794, 0.483, 23.383], [-10.329, -2.013, 24.93], [-6.573, 0.133, 24.908], [-9.491, 0.886, 24.9], [-8.236, -5.627, 24.929], [-2.819, 2.293, 24.927], [-5.72, 3.019, 24.913], [-4.472, -3.461, 24.895], [-7.424, -2.739, 24.912], [-4.884, 5.938, 24.919], [-3.646, -0.582, 24.908], [-8.454, -0.936, 26.68], [-4.7, 1.206, 26.687], [-7.613, 1.927, 26.672], [-6.345, -4.523, 26.664], [-9.277, -3.812, 26.693], [-3.876, 4.105, 26.676], [-6.766, 4.835, 26.662], [-5.52, -1.65, 26.672], [-11.366, -0.214, 26.71], [-1.759, 0.522, 26.695]]}}], "notes_on_the_results": {"notes": ["in cells 1 and 2 the two interfaces together are rich in the semiconductor's anions, as the search could choose among a face's endings and add atoms; a real contact with fewer to draw on could have another barrier", "in 1 of its 2 cells the two crystals have mixed, so the interface isn't abrupt: the barrier there is that of the mixed layer found, and not of the contact's own crystal and face, and the interface energy includes the heat of that reaction, as far as this thin cell and short search let it go", "the search could add or remove atoms at the chemical potentials given, as if from a reservoir, and the interface energy includes what that gained; had the two crystals been their only source, with pure elements left over, the same cells would give −0.06 J/m², or less if those elements reacted in turn", "the calculated gap is 0.2 to 0.4 eV narrower than the measured one"]}, "run_times": ["structure search with the learned potential PET-MAD, 2 runs (214 to 237 atoms): 1,521 to 1,937 s each on 16 vCPUs (AMD EPYC).", "r²SCAN relaxation in our DFT code, 2 runs (214 to 237 atoms): 275 to 352 s each on 60 vCPUs (AMD EPYC, Intel Xeon).", "r²SCAN single point in our DFT code (237 atoms): 2,057 s on 60 vCPUs (Intel Xeon).", "r²SCAN single point in our DFT code (214 atoms): 354 s on 60 vCPUs (AMD EPYC)."]}